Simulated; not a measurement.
{"formula": "Ta4AlC3", "space_group": "P6_3/mmc", "property": "the elastic constants, and the bulk, shear and Young's moduli", "method": {"name": "small strains, starting from the crystal as relaxed in MS2", "program": "VASP 6.6.1", "run_in": "MS2", "as_run": ["VASP strained the relaxed crystal, in MS2."], "in_general": "The cell is strained slightly along each independent direction, its atoms are relaxed, and the elastic constants are read from the stresses, in the ground state's own method and magnetic order. The moduli are Hill's means for a dense polycrystal at 0 K. They say how a perfect crystal gives at first, and nothing of when it yields or breaks. Our DFT code, VASP or ABINIT gives the forces and stresses, and our own scripts fit the constants to them. Outside our DFT code they also relax the atoms, and they correct VASP's stress for its cutoff.", "caveats": ["Two forms have this group. This is α, of the Ti₄AlN₃ type, and β is calculated apart."]}, "notes": ["VASP strained the relaxed crystal, in MS2."], "caution": "Some of these results are doubtful; see the notes after them.", "values": {"bulk_modulus_in_GPa": 251, "shear_modulus_in_GPa": 162, "Young's_modulus_in_GPa": 400}, "structure": {"cell": {"a": 3.112, "c": 24.079}, "sites": [["Ta", "4e", 0, 0, 0.1573], ["Ta", "4f", "1/3", "2/3", 0.0552], ["Al", "2c", "1/3", "2/3", 0.25], ["C", "2a", 0, 0, 0], ["C", "4f", "1/3", "2/3", 0.6079]], "relaxed_in": "MS2", "starting_structure": "a measured one from the Crystallography Open Database"}, "notes_on_the_results": {"notes": ["Elastic constants in GPa (atoms relaxed under strains of about 2%, x along a and y in the plane of a and b): C₁₁ = 468, C₁₂ = 158, C₁₃ = 155, C₃₃ = 396, C₄₄ = 187.", "A polycrystal, by Hill's mean: bulk modulus 251 GPa, shear modulus 162 GPa, Young's modulus 400 GPa, Poisson's ratio 0.23.", "A strain moves atoms by up to 0.07 Å, so a constant may depend on the strain's size."]}, "run_times": {"this_calculation": ["The learned potential PET-OMat, finite-difference Hessian to precondition DFT's relaxation, 5 runs (16 atoms): 8 to 15 s each on 4 vCPUs, summing to 64 s.", "VASP, MS2 relaxation in a fixed cell for the elastic constants, 3 runs (16 atoms, 972 k-points, 3 steps): 13 to 17 min each on 16 vCPUs (AMD EPYC), summing to 46 min.", "VASP, MS2 relaxation in a fixed cell for the elastic constants, 2 runs (16 atoms, 972 k-points): 46 min (3 steps) and 1.8 h (4 steps) on 32 vCPUs (AMD EPYC).", "VASP, MS2 single point for the elastic constants (16 atoms, 972 k-points): 7.5 min on 16 vCPUs (AMD EPYC).", "Together these used 97 vCPU-hours."]}}